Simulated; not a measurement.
{"formula": "Sr2BiScO6", "space_group": "P2_1/c", "property": "doping limits", "method": {"name": "r²SCAN supercells of the charged native defects, at one k-point, corrected for their size, and set against HSE06's band edges", "program": "VASP 6.6.1, with our DFT code for the band edges and the permittivity, and pydefect 0.10.1 for the correction", "known_error": "Where two crystals' limits differed by 0.75 eV or more, the one with the lower value had reached the higher measured carrier density in 26 of 26 p-type pairs, mostly against three oxides, and 36 of 47 n-type ones, and in wide gaps the limits can be too hopeful by 0.7 eV or more."}, "notes": ["The limits are from vacancies of Sr, Bi, Sc and O; interstitial Sr, Bi, Sc and O; the antisites O on Sr, O on Sc, O on Bi, Sr on O, Sc on O, Sc on Sr, Bi on O, Bi on Sr, Bi on Sc, Sr on Sc, Sr on Bi and Sc on Bi. Net charges are in brackets, with any spin. With its electrons paired, each is taken at its usual charges, or, if it has none, at growing charges of both signs, up to one that is too great for it, and beyond 4 only as far as its ions' full charges lead. Unpaired electrons are tried where one of those states has a level for them. A listed state needn't be the defect's stable one anywhere in the gap, and at a high charge may include carriers that the host traps beside it. The supercell has 80 atoms, and its images lie 11.6 Å apart. There, at one mean-value k-point, away from Γ, VASP relaxed 179 defect structures with PBEsol, and then, with r²SCAN, each defect's best at each charge that it held. A relaxation stops, often at its first step in the second functional, once it is predicted to gain under 4 meV more in the first or 8 meV in the second, and that gain is counted. One that runs out of steps may have up to 50 meV left. The size correction (after Kumagai and Oba) uses a static permittivity of 19 to 22 by axis.", "A limit is the Fermi level at which the first of these native defects costs nothing, and says nothing of whether a dopant dissolves or is shallow.", "The remaining notes are on the crystal's structure and ground state.", "The gap in r²SCAN is typically 20 to 30% too narrow, by our tests."], "caution": "Some of these results are doubtful; see the notes after them.", "values": {"host_band_gap_eV": 3.71, "p_type_limit_above_valence_band_eV": 1.39, "n_type_limit_below_conduction_band_eV": 1.0, "growth_for_these_limits": "the best for each doping"}, "structure": {"cell": {"a": 5.784, "b": 5.827, "c": 10.031, "beta": 125.2}, "sites": [["Sr", "4e", 0.2572, 0.0334, 0.7501], ["Bi", "2a", 0, 0, 0], ["Sc", "2d", 0.5, 0, 0.5], ["O", "4e", 0.1758, 0.0187, 0.2499], ["O", "4e", 0.2512, 0.7135, 0.0391], ["O", "4e", 0.3257, 0.2134, 0.0391]], "relaxed_in": "r²SCAN", "starting_structure": "a calculated one from the Alexandria database"}, "ground_state": {"method": "r²SCAN", "program": "our DFT code", "energy_above_hull_meV_per_atom": 0, "magnetic_order": "none"}, "notes_on_the_results": {"notes": ["Aligned by the mean electrostatic potential, HSE06's valence-band top lies 0.75 eV below r²SCAN's, and its conduction-band bottom 0.35 eV above r²SCAN's, whose gap is 2.60 eV with the supercell's settings. These values leave out spin–orbit coupling, which widens the ground state's gap by 0.04 eV. The chemical potentials are bounded by the crystal's competing phases, calculated in our DFT code with r²SCAN at 0 K, and by O₂ at 1000 K and 1 bar, with free energies from CODATA and the NIST-JANAF tables. Any lower form of its own formula is ignored.", "p-type limit: 1.39 eV, counted from the valence-band top into the gap. With the Fermi level there, Bi on Sc (2+) costs nothing. This is in the growth that favours p-type doping most, with chemical potentials, counted from the elements at 0 K, of −4.85 eV for Sr, −2.32 eV for Bi, −8.14 eV for Sc and −1.10 eV for O, in equilibrium with O₂ gas at 1000 K and 1 bar, solid SrSc₂O₄ from the Materials Project and solid SrO from the Materials Project.", "In that growth, with the Fermi level at the valence-band top, the formation energies, in the order in which the donors would pin it, are −2.77 eV for Bi on Sc (2+), −2.24 eV for the O vacancy (2+), −2.20 eV for Bi on Sr (3+), −1.43 eV for Bi on Sr (2+, spin 1/2), −0.60 eV for Bi on Sc (+, spin 1/2), −0.56 eV for Bi on Sr (+), −2.09 eV for Sc on O (5+), −1.02 eV for interstitial Sc (3+), −0.32 eV for the O vacancy (+, spin 1/2), −1.24 eV for Sc on O (4+, spin 1/2), −1.43 eV for Bi on O (5+), −0.86 eV for Sr on O (4+), −0.90 eV for interstitial Bi (5+), −0.26 eV for interstitial Bi (4+, spin 1/2), 0.02 eV for Sc on Sr (+), 0.11 eV for Sc on O (3+), 0.22 eV for Bi on O (4+, spin 1/2), 0.30 eV for interstitial Bi (3+), 1.12 eV for Sr on O (3+, spin 1/2), 0.98 eV for interstitial Sr (2+), 1.71 eV for Bi on O (3+), 1.48 eV for interstitial Sc (2+, spin 1/2), 2.59 eV for Sc on O (2+, spin 1/2), 2.64 eV for Sr on O (2+), 2.74 eV for interstitial Bi (2+, spin 1/2), 4.34 eV for Bi on O (2+, spin 1/2), 4.86 eV for O on Sr (2+), 5.11 eV for O on Sc (2+, spin 1/2), 5.78 eV for O on Bi (2+, spin 3/2), 9.85 eV for O on Bi (3+), 4.74 eV for Sc on O (+), 5.36 eV for O on Sr (+, spin 1/2), 6.15 eV for O on Sc (+), 6.49 eV for Bi on O (+) and 7.10 eV for O on Bi (+, spin 1). Where a defect costs more at a greater charge, by these energies it never takes that charge with the Fermi level in the gap. Bi on Sc (2+) has 6 O at 2.10 Å, where Sc had 6 O at 2.10 Å.", "n-type limit: 1.00 eV, counted from the conduction-band bottom into the gap. With the Fermi level there, Sc on Bi (2−) costs nothing. This is in the growth that favours n-type doping most, with chemical potentials, counted from the elements at 0 K, of −5.09 eV for Sr, −1.75 eV for Bi, −8.24 eV for Sc and −1.10 eV for O, in equilibrium with O₂ gas at 1000 K and 1 bar, solid Sr₂Bi₂O₅ from the Materials Project and solid SrBi₂O₄ from the Materials Project.", "In that growth, with the Fermi level at the conduction-band bottom, the formation energies, in the order in which the acceptors would pin it, are −1.99 eV for Sc on Bi (2−), −0.81 eV for the Sc vacancy (3−), −0.58 eV for Sr on Bi (3−), −0.29 eV for the Sr vacancy (2−), −0.29 eV for the Bi vacancy (5−), 0.22 eV for Sr on Sc (−), 1.60 eV for O on Bi (5−), 1.41 eV for O on Sr (4−), 1.77 eV for O on Sc (5−), 1.42 eV for the Bi vacancy (4−, spin 1/2), 0.42 eV for Sc on Bi (−, spin 1/2), 2.05 eV for O on Sc (4−, spin 1/2), 1.03 eV for interstitial O (2−), 1.85 eV for O on Sr (3−, spin 1/2), 2.68 eV for O on Bi (4−, spin 1/2), 2.07 eV for O on Sc (3−), 1.54 eV for Sr on Bi (2−, spin 1/2), 2.01 eV for O on Sr (2−), 2.37 eV for the Sc vacancy (2−, spin 1/2), 3.62 eV for O on Bi (3−, spin 1), 3.03 eV for O on Sc (2−, spin 1/2), 1.94 eV for interstitial O (−, spin 1/2), 4.97 eV for O on Bi (2−, spin 1/2), 3.12 eV for the Sr vacancy (−, spin 1/2), 6.86 eV for Sr on O (2−), 3.50 eV for O on Sr (−, spin 1/2), 4.71 eV for O on Sc (−), 6.26 eV for Sc on O (−), 6.93 eV for O on Bi (−, spin 1) and 7.77 eV for Sr on O (−, spin 1/2). Sc on Bi (2−) has 6 O at 2.12 Å, where Bi had 6 O at 2.10 Å.", "HSE06 often falls short in a gap this wide. DD-RSH-CAM, a hybrid whose exact exchange follows the crystal's screening in r²SCAN, puts the band edges 5.0 eV apart, by our DFT code and without spin–orbit coupling. In oxides that is often 0.5 eV or more too wide. With its edges in place of HSE06's, the same defects would give a p-type limit of 2.18 eV and an n-type limit of 1.51 eV. In our tests on four oxides and nitrides, published n-type limits lay within about 0.2 eV of DD-RSH-CAM's, and three p-type ones between the two hybrids'.", "Interstitial Sr (3+), O on Sr (4+), O on Sr (3+), O on Sc (3+), O on Bi (4+), Bi on O (7+) and Bi on O (6+) are left out, since each doesn't hold that charge here, and takes electrons from the valence band or from distant atoms. O on Bi (7−), O on Bi (6−), Sr on O (4−), Sr on O (3−), Sc on O (3−), Sc on O (2−) and Bi on O (−) are left out, since each doesn't hold that charge here, and gives electrons to the conduction band or to distant atoms. Whether a defect holds a charge was tested only in PBEsol or r²SCAN, so a state that is left out might be held with the Fermi level between r²SCAN's band edge and HSE06's. A hole or an electron in a wide orbital that is made of a band's own states is taken to move with that band's edge from r²SCAN to HSE06. The formation energies above include that change, which is 2.99 eV for O on Bi (3+), 0.75 eV for the Sr vacancy (−, spin 1/2) and 0.75 eV for the Sc vacancy (2−, spin 1/2)."]}, "run_times": {"this_property": ["Our DFT code, r²SCAN single point (20 atoms, 36 k-points): 10 s on 4 vCPUs (Intel Xeon).", "Our DFT code, HSE06 single point with band energies (20 atoms, 36 k-points, bands at 5 k-points): 91 s on 16 vCPUs (Intel Xeon).", "Our DFT code, r²SCAN single point with band energies (20 atoms, 64 k-points, bands at 4 k-points): 52 s on 4 vCPUs (Intel Xeon).", "Our DFT code, r²SCAN DFPT Γ-point phonons, permittivity and Born charges with their ground state (20 atoms, 60 k-points, 144-point k-mesh for the field's response in a reduced basis): 12 min on 16 vCPUs (Intel Xeon).", "pydefect, finite-size charge corrections, 250 runs: 2 to 3 s each on 4 vCPUs (AMD EPYC), summing to 9.8 min.", "Our DFT code, r²SCAN DFPT permittivity and Born charges with their ground state (20 atoms, 60 k-points, 144-point k-mesh for the field's response in a reduced basis): 3.9 min on 16 vCPUs (Intel Xeon).", "Our DFT code, RPA@r²SCAN dielectric matrix at one q-point with its ground state (20 atoms, 2 k-points, 1,152 empty bands, 150 eV screening cutoff): 18 s on 16 vCPUs (AMD EPYC).", "Our DFT code, DD-RSH-CAM single point (20 atoms, 36 k-points): 54 s on 16 vCPUs (AMD EPYC).", "Our DFT code, DD-RSH-CAM's screened stand-in single point with band energies (20 atoms, 36 k-points, bands at 5 k-points): 2.0 min on 16 vCPUs (AMD EPYC).", "Its runs, timed or not, include those on the perfect crystal, and any on an element, but not those behind its hull of competing phases."]}}